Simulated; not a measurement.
{"formula": "InGaBi2", "space_group": "I-42d", "property": "electron–phonon coupling and superconductivity", "method": {"name": "An attempt at harmonic phonons and their coupling to the electrons by linear response in PBEsol, with spin–orbit coupling, and then at the isotropic Eliashberg equations, with an assumed μ* of 0.13, the conventional value (arXiv:cond-mat/9604124), which we take at the phonons' root mean square energy", "program": "dft"}, "notes": ["The second relaxation and the linear response have no dispersion forces.", "The second relaxation has no spin–orbit coupling.", "It's in PBEsol since we don't run r²SCAN's linear response with spin–orbit coupling."], "caution": "Some of these results are doubtful; see the notes after them.", "values": {"electron_phonon_coupling_lambda": null, "superconducting_temperature_K": null}, "structure": {"cell": {"a": 6.527, "c": 12.965}, "sites": [["In", "4a", 0, 0, 0], ["Ga", "4b", 0, 0, 0.5], ["Bi", "8d", 0.2719, 0.25, 0.125]], "relaxed_in": "r²SCAN+rVV10", "starting_structure": "a calculated one from the Alexandria database"}, "ground_state": {"method": "r²SCAN+rVV10", "program": "dft", "energy_above_hull_meV_per_atom": 6, "magnetic_order": "none"}, "notes_on_the_results": {"notes": ["No value is given. The run for the linear response has 3.4 times as many states at the Fermi level as the ground state's, so its coupling could be that of another state. Relaxed again, its volume is 0.5% larger.", "The run's numbers follow all the same. They may be far off.", "The DFT code relaxed the crystal again in PBEsol, where its volume is 0.5% larger. Linear response gave its harmonic phonons and their coupling to the electrons, with spin–orbit coupling, on a mesh that stands for a supercell 13 Å wide. The electrons' smearing of 0.4 eV, with which the phonons were calculated, can hide a weak charge-density wave. For the sums over the Fermi surface, the phonons and their coupling were interpolated onto a much denser mesh.", "Coupling: λ = 0.12, with 0.12 states per eV per atom at PBEsol's Fermi level. The phonons that couple have a logarithmic mean of 6.6 meV and a root mean square of 11.8 meV, so λ⟨ω²⟩ = 16 meV². That product goes inversely as the mass of the atoms that move, so it weighs light atoms most, and compares the strength of scattering only between crystals of like masses. The highest phonon is 21.8 meV.", "Phonons under 5.0 meV give half of λ. By wavevector, the 32% of the zone that couples most strongly gives half. The three lowest of the 24 branches give 27%. By the atoms that move, In gives 0.02, Ga gives 0.03 and Bi gives 0.07.", "Transition: the isotropic Eliashberg equations give none down to 0.1 K with an assumed repulsion of μ* = 0.13, or even 0.10.", "The coupling makes the electrons 1 + λ = 1.12 times as heavy, and with that their heat capacity over the temperature is γ = 1.24 mJ/(mol K²) per formula unit. The bands alone give a plasma energy of E = 2.3 eV and a Fermi speed of v = 0.76 × 10⁶ m/s, in the mean over directions. With no isotropic transition, no gap, penetration depth or coherence length is given.", "With an eighth of the points on the mesh for the Fermi surface, λ comes out 2% higher. The full mesh's density of states is within 3% of the converged one. The phonons' own mesh wasn't refined. The phonons were calculated directly at none of the wavevectors that would double the primitive cell, so an instability there could be missed.", "The remaining notes are on the crystal's structure and ground state.", "The ground state's bands, in r²SCAN+rVV10, touch or overlap only slightly, and that functional can close a real gap.", "Spin–orbit coupling takes the ground state's density of states at the Fermi level from 0.03 to 0.09 per eV per atom."], "on_the_method": {"known_error": "In our tests on 11 heavy superconductors it gave 0.4 to 3.4 times the measured transition temperatures, and typically 0.8 times. Those runs had passed the checks that this one failed."}}, "run_times": {"this_property": ["PBEsol single point, 2 runs (8 atoms): 7 s (32 k-points) and 20 s (392 k-points) on 4 vCPUs (Intel Xeon).", "PBEsol relaxation (8 atoms, 147 k-points, 4 steps): 20 s on 4 vCPUs (Intel Xeon).", "PBEsol+SOC DFPT electron–phonon coupling with its ground state, Boltzmann resistivity and Eliashberg equations (8 atoms, 243 k-points, 9-point q-mesh, 4,608-point fine k- and q-mesh): 4.5 h on 60 vCPUs (Intel Xeon).", "Together these used 269 vCPU-hours."]}}